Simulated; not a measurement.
{"formula": "Sr2Pd3AgSn4", "space_group": "P-4m2", "property": "relaxed structure and formation energy", "method": {"name": "r²SCAN", "program": "dft", "known_error": "On alloys and other crystals with few anions or none in our tests, it missed measured formation enthalpies by 0.05 eV per atom and volumes by 1.5% on average. Its competing phases and elements may have used any of our builds. Put on one zero, their energies agreed within 0.13 meV per atom in nine of ten, but about one magnetic run in fifty ended in another state."}, "notes": ["A learned potential took the relaxation's first steps, and DFT finished it. No distortion of lower symmetry was looked for, except any that an order of spins or orbitals brings, so the crystal may be unstable against one.", "The values with spin–orbit coupling rest on a further run, with no atom moved. All the others leave it out.", "The hull is built from a list of measured and predicted phases of these elements, in the same method. Most of those were relaxed by a learned potential and then loosely by DFT, which in a few left the potential's cell as it was.", "In our tests the cohesive energies of 22 transition metals missed by 0.4 eV per atom on average, and a compound carries its elements' errors in proportion.", "The states at the Fermi level are averaged over about 0.1 eV.", "A label such as Pd1 counts that element's sites, in the structure's order.", "The formation energy is relative to fcc Sr (ferromagnetic in r²SCAN, unlike the real metal; the moments lower that metal by about 8 meV per Sr atom), fcc Pd (ferromagnetic in r²SCAN, unlike the real metal; the moments lower that metal by about 10 meV per Pd atom), fcc Ag and grey Sn.", "Our list of phases has no other structure of this formula, so none was compared.", "r²SCAN puts grey tin, the reference for Sn, about 0.1 eV per atom too far below white tin, the metal (against the real difference in Mehl et al., arXiv:2010.07168). So a metal's formation energy can be about 0.1 eV too high for each Sn atom, as our fit to measured intermetallics also finds, with a wide scatter. That changes its energy above the hull only where elemental Sn is a competing phase."], "values": {"formation_energy_eV_per_atom": -0.647, "energy_above_hull_meV_per_atom": 12, "cohesive_energy_eV_per_atom": 3.83, "band_gap_eV": 0.0, "states_at_fermi_level_per_eV_per_atom": 0.44, "unenhanced_sommerfeld_coefficient_mJ_per_K2_per_mol_of_atoms": 1.04, "density_g_per_cm3": 7.55, "volume_Å3_per_atom": 23.7, "magnetic_order": "none", "formation_energy_with_spin_orbit_eV_per_atom": -0.644, "band_gap_with_spin_orbit_eV": 0.0, "states_at_fermi_level_with_spin_orbit_per_eV_per_atom": 0.44, "dimensions_of_bonding": 3, "is_polar": false, "nearest_neighbours_Å": {"Pd–Sn": 2.66, "Ag–Sn": 2.73, "Sr–Sn": 3.53}, "neighbours": {"Sr": "8 Sn (4 at 3.53 and 4 at 3.62 Å), 6 Pd at 3.57 Å and 2 Ag at 3.57 Å [1 more Sn at 4.12 Å]", "Pd1": "4 Sn at 2.73 Å, 4 Ag at 3.29 Å and 4 Sr at 3.57 Å", "Pd2": "5 Sn (1 at 2.66 and 4 at 2.71 Å) and 4 Sr at 3.57 Å", "Ag": "4 Sn at 2.73 Å, 4 Pd at 3.29 Å and 4 Sr at 3.57 Å", "Sn1 and Sn2": "4 Pd at 2.71 Å, 4 Sn at 3.29 Å and 4 Sr at 3.62 Å [distorted cuboctahedron]", "Sn3": "3 Pd (1 at 2.66 and 2 at 2.73 Å), 2 Ag at 2.73 Å and 4 Sr at 3.53 Å [1 more Sr at 4.12 Å]"}, "lowest_mixture_of_other_formulas": [{"formula": "SrPd2Sn2", "space_group": "P2_1/m", "share_of_atoms": 0.5, "formation_energy_eV_per_atom": -0.747, "structure_is_from": "OQMD"}, {"formula": "SrPdSn2", "space_group": "Cmcm", "share_of_atoms": 0.4, "formation_energy_eV_per_atom": -0.716, "structure_is_by_analogy": true}, {"formula": "Ag", "share_of_atoms": 0.1}], "energy_above_that_mixture_meV_per_atom": 12}, "structure": {"cell": {"a": 4.655, "c": 10.935}, "sites": [["Sr", "2g", 0, 0.5, 0.2471], ["Pd", "1a", 0, 0, 0], ["Pd", "2g", 0, 0.5, 0.6266], ["Ag", "1b", 0.5, 0.5, 0], ["Sn", "1c", 0.5, 0.5, 0.5], ["Sn", "1d", 0, 0, 0.5], ["Sn", "2g", 0, 0.5, 0.8703]], "relaxed_in": "r²SCAN", "before_relaxation": {"source": "a calculated one from the Alexandria database", "space_group": "P-4m2", "cell": {"a": 4.656, "c": 11.162}, "sites": [["Sr", "2g", 0, 0.5, 0.2475], ["Pd", "1a", 0, 0, 0], ["Pd", "2g", 0, 0.5, 0.629], ["Ag", "1b", 0.5, 0.5, 0], ["Sn", "1c", 0.5, 0.5, 0.5], ["Sn", "1d", 0, 0, 0.5], ["Sn", "2g", 0, 0.5, 0.8695]]}}, "notes_on_the_results": {"notes": ["No lower state came from starting with parallel spins."]}, "run_times": {"relaxation_and_ground_state": ["The learned potential PET-MAD, first guess at the structure, which DFT may not use (10 atoms): 11 s on 4 vCPUs (AMD EPYC).", "r²SCAN single point, 5 runs (10 atoms): from 12 s (128 k-points, light settings) to 30 s (384 k-points) on 4 vCPUs (AMD EPYC), summing to 1.7 min.", "r²SCAN relaxation (10 atoms, 192 k-points, 5 steps): 13 s on 16 vCPUs (AMD EPYC).", "r²SCAN single point with band energies (10 atoms, 196 k-points, bands at 111 k-points): 18 s on 16 vCPUs (AMD EPYC).", "r²SCAN single point with density of states (10 atoms, 147 k-points, 1,176-point k-mesh for the density of states): 18 s on 16 vCPUs (AMD EPYC).", "r²SCAN+SOC single point with density of states (10 atoms, 147 k-points, 1,176-point k-mesh for the density of states): 52 s on 16 vCPUs (AMD EPYC).", "Together these used 34 vCPU-minutes."]}}